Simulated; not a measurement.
{"material": "amorphous SiO₂/largely crystalline HfO₂ with an oxide layer of 75% U and 25% Al", "family": "dipole layers between amorphous silica and largely crystalline hafnia", "design": {"dopant": "U", "codopant": "Al", "share": 25}, "added_cations_1e14_per_cm2": {"Al": 1.81, "U": 5.44}, "method": "Learned potentials made this structure. NEP89 quenched the two films, and PET-MAD relaxed them, and then, with every mass set to 25 u, melted the middle of the stack at 5000 K, held it at 3200 K for 4.5 ps, cooled it to 1400 K in 9 ps and then to 100 K, and relaxed it. r²SCAN at 500 eV (PAW, Γ point, dipole correction) then relaxed it for up to 12 steps, towards 0.12 eV/Å. Atoms tagged 0 stayed where the potentials put them, and those tagged 2 moved as one body. The undoped stacks' and crystalline oxides' values were calculated beforehand in the DFT code, with the same PAW files. A threshold shift is the vacuum step of a blank, which is the same stack with a layer of HfO₂, less this stack's.", "check_against_measurements": "This method missed its check: for six elements, differences between mean shifts were 0.32 V off, where 0.25 was allowed and predicting no change gives 0.44. That supports a large change's direction, and not its size. The other quantities are unchecked. Measured with Al alone, in other stacks: +40 mV for each 10¹⁴/cm² (Suarez-Segovia et al., IEEE Electron Device Letters), and +0.12 V for 0.56 nm of its oxide (Zheng et al., IEEE Transactions on Electron Devices, 2022). No measured shift was compared for U.", "limits": "There is no silicon channel, gate metal or fixed charge, and the layer was put at the interface by hand. The potentials have no explicit long-range electrostatics. PET-MAD's energies favour large dipoles more than r²SCAN's do, so it probably exaggerates differences between layers. The slab's free faces can set its gap. The melt's height is fixed by an assumed volume for each oxide, which the added thickness mostly repeats.", "note": "This is one small glass. Its step scatters from glass to glass by 0.6 to 1.2 V, depending on the layer, so only the mean of many is a prediction. A state's shares are as the DFT code divides it among the atoms, and another division would give other shares.", "zero_of_the_shifts": "The blank only adds HfO₂ to HfO₂, which should shift nothing, yet its vacuum step lies 0.26 ± 0.05 V from that of the stack with no layer, for an unknown cause. So the zero of these shifts is unsure by about that much, and those from the blank were mostly more negative than the measured ones. This layer's mean shift is negative from the blank and positive from the stack with no layer, so the calculation doesn't show which way it moves a threshold.", "threshold_shift_of_all_cells_V": {"mean": -0.113, "standard_error": 0.063, "cells": 118, "mean_from_the_stack_with_no_layer": 0.161}, "r2SCAN": {"vacuum_step_hafnia_less_silica_eV": -2.116, "slab_gap_eV": 1.677, "highest_filled_state_shares": {"O": 0.78, "Si": 0.0, "Hf": 0.01, "U": 0.21, "Al": 0.0}, "lowest_empty_state_shares": {"O": 0.1, "Si": 0.0, "Hf": 0.0, "U": 0.89, "Al": 0.0}, "threshold_shift_V": 0.524, "largest_force_left_eV_per_angstrom": 0.066, "dopants": {"Al": {"effective_coordination_number": 4.88, "oxygen_bond_angstrom": 1.851, "share_of_its_oxygens_on_Si": 0.0, "share_of_its_oxygens_on_Hf": 0.7}, "U": {"effective_coordination_number": 4.31, "oxygen_bond_angstrom": 1.998, "share_of_its_oxygens_on_Si": 0.08, "share_of_its_oxygens_on_Hf": 0.42}}, "Si_O_Si_bridges": 47, "oxygens_on_one_Si": 2, "O_O_bonds": 0}, "structure_from_the_learned_potentials": {"cell_angstrom": [10.5, 10.5, 30.0], "elements": "O O O Si O O Si O O Si Si Si O O Si Si O Si O Si O Si Si Si O O Si O Si O O O Si Si O O Si O O Si O O Si O O O O O O O O O O Si O Si Si O O Si O O O O O O O O Si O O O O O O O Hf Hf Hf Hf Hf Hf O Hf O Hf O O O O Hf O Hf O O O Hf O O Hf O O O O O O Hf Hf O O O O Hf Hf O O O O O O O O O O Hf O O O O O Hf Hf Hf Hf O Hf O Hf O O O O O Hf U O O O O O O O Al O O U O O Al O O O O U O O O O U O O U U", "tags": "10010000100000111011110111110010001010000100001011110011000110000111010121122221211111121222112222112211111121212121211121222121221122221212122111111111111111111111111111111", "positions_angstrom": [[7.574, 7.301, 16.583], [1.394, 6.51, 7.363], [8.62, 4.161, 5.105], [0.43, 6.525, 10.934], [8.257, 10.079, 8.645], [5.277, 7.773, 5.577], [3.845, 8.242, 6.145], [9.301, 0.424, 6.544], [5.154, 8.354, 10.03], [4.896, 7.31, 8.856], [1.675, 0.043, 8.731], [8.517, 4.153, 8.233], [9.757, 8.275, 7.277], [2.667, 0.768, 7.694], [8.423, 9.98, 10.306], [7.03, 2.258, 10.977], [6.55, 0.233, 17.706], [6.628, 7.547, 6.431], [4.24, 5.975, 9.523], [2.732, 0.298, 11.697], [4.054, 2.29, 9.858], [7.307, 7.596, 12.095], [4.367, 3.67, 6.148], [4.62, 8.388, 11.567], [7.652, 0.761, 10.96], [9.825, 5.498, 11.544], [8.351, 4.963, 11.134], [9.943, 10.006, 10.922], [2.022, 5.938, 5.98], [6.277, 7.185, 7.998], [1.553, 0.947, 15.338], [3.202, 4.806, 6.014], [3.911, 0.792, 6.683], [8.727, 9.536, 7.195], [6.553, 2.572, 9.441], [3.847, 7.892, 7.749], [0.202, 9.366, 12.238], [3.892, 2.138, 5.725], [4.679, 3.568, 7.737], [0.535, 7.675, 8.083], [0.061, 2.708, 6.274], [8.056, 3.408, 11.519], [7.195, 4.681, 5.776], [7.486, 8.92, 6.363], [1.434, 8.998, 8.327], [0.747, 5.16, 5.263], [4.524, 4.28, 19.205], [3.81, 9.864, 5.902], [10.486, 7.082, 9.48], [5.879, 8.18, 12.536], [7.882, 8.556, 10.909], [3.12, 1.798, 12.187], [7.202, 4.192, 7.314], [10.064, 4.243, 5.925], [7.237, 6.038, 11.624], [3.41, 5.749, 10.924], [5.148, 2.332, 8.666], [7.341, 6.294, 5.714], [0.371, 0.977, 8.53], [4.184, 2.752, 11.417], [2.19, 0.233, 10.198], [2.702, 7.331, 5.391], [9.688, 4.899, 7.376], [8.979, 2.593, 8.35], [5.714, 4.137, 5.298], [1.806, 5.692, 10.74], [3.883, 4.34, 11.573], [8.271, 5.001, 9.534], [9.943, 1.676, 7.398], [3.66, 7.095, 11.806], [5.21, 1.019, 7.679], [4.031, 9.859, 11.688], [9.908, 0.784, 24.895], [2.895, 1.815, 20.948], [6.402, 9.561, 21.282], [1.159, 3.178, 22.879], [2.911, 4.595, 23.36], [1.158, 1.932, 24.466], [8.164, 7.177, 24.47], [1.235, 8.206, 20.729], [6.411, 4.596, 23.359], [6.306, 0.378, 19.763], [4.694, 9.545, 19.262], [8.237, 7.892, 20.806], [2.97, 7.012, 20.985], [2.904, 5.657, 19.382], [8.836, 3.731, 18.968], [8.17, 8.426, 22.887], [5.026, 4.034, 15.524], [1.16, 5.705, 23.079], [9.911, 9.841, 23.373], [1.162, 8.427, 22.886], [1.195, 3.098, 20.767], [2.251, 8.147, 15.984], [9.914, 8.473, 24.849], [2.91, 8.475, 24.843], [8.16, 1.93, 24.465], [2.908, 3.228, 24.835], [3.801, 9.589, 14.08], [8.238, 2.836, 20.804], [9.909, 3.226, 24.84], [4.659, 0.457, 23.076], [8.166, 6.179, 19.596], [7.904, 9.81, 15.842], [6.466, 4.293, 21.111], [1.087, 4.672, 19.525], [4.678, 8.153, 20.788], [1.091, 1.958, 16.939], [4.662, 5.709, 23.072], [1.196, 1.762, 19.079], [6.408, 3.226, 24.831], [10.141, 6.966, 20.708], [2.908, 9.843, 23.369], [6.26, 5.556, 19.536], [2.915, 6.032, 24.888], [8.146, 1.155, 19.568], [8.162, 0.453, 23.08], [10.053, 1.819, 21.038], [6.603, 4.712, 17.712], [10.402, 3.423, 16.452], [2.91, 0.787, 24.891], [8.138, 7.555, 13.478], [1.158, 0.455, 23.082], [4.657, 3.183, 22.876], [6.409, 9.844, 23.368], [10.466, 6.722, 15.071], [6.412, 6.033, 24.887], [4.806, 6.896, 19.049], [8.166, 3.178, 22.878], [8.162, 5.706, 23.076], [10.071, 0.459, 19.531], [4.599, 2.976, 20.776], [4.658, 1.933, 24.46], [4.663, 7.179, 24.466], [9.91, 6.031, 24.892], [9.911, 4.592, 23.364], [7.436, 2.412, 16.574], [1.162, 7.178, 24.471], [1.684, 7.301, 18.918], [6.413, 8.475, 24.84], [2.992, 9.585, 21.219], [4.661, 8.431, 22.884], [6.407, 0.786, 24.889], [2.961, 0.336, 19.54], [4.955, 2.914, 16.941], [2.951, 4.332, 21.224], [10.038, 5.874, 17.83], [9.758, 9.493, 21.085], [4.689, 1.254, 15.858], [7.657, 8.856, 19.058], [5.694, 2.382, 11.897], [2.57, 5.582, 17.321], [8.057, 0.797, 16.852], [0.577, 7.812, 11.904], [1.203, 9.748, 19.433], [6.4, 8.61, 17.438], [2.933, 2.854, 17.171], [2.708, 0.129, 17.478], [9.86, 5.42, 19.691], [9.908, 9.458, 13.637], [9.79, 4.33, 21.245], [1.538, 10.206, 12.582], [6.359, 7.036, 21.087], [8.554, 4.267, 16.95], [4.948, 8.713, 16.302], [8.281, 4.895, 15.282], [4.707, 1.634, 19.119], [6.336, 1.868, 21.116], [9.097, 8.217, 15.136], [9.746, 0.829, 17.49], [10.17, 8.495, 16.793], [3.183, 10.155, 15.643], [1.101, 6.874, 16.898]]}, "structure_after_r2SCAN": {"cell_angstrom": [10.5, 10.5, 30.0], "elements": "O O O Si O O Si O O Si Si Si O O Si Si O Si O Si O Si Si Si O O Si O Si O O O Si Si O O Si O O Si O O Si O O O O O O O O O O Si O Si Si O O Si O O O O O O O O Si O O O O O O O Hf Hf Hf Hf Hf Hf O Hf O Hf O O O O Hf O Hf O O O Hf O O Hf O O O O O O Hf Hf O O O O Hf Hf O O O O O O O O O O Hf O O O O O Hf Hf Hf Hf O Hf O Hf O O O O O Hf U O O O O O O O Al O O U O O Al O O O O U O O O O U O O U U", "tags": "10010000100000111011110111110010001010000100001011110011000110000111010121122221211111121222112222112211111121212121211121222121221122221212122111111111111111111111111111111", "positions_angstrom": [[7.675, 7.419, 16.813], [1.394, 6.51, 7.363], [8.62, 4.161, 5.105], [0.431, 6.534, 10.935], [8.257, 10.079, 8.645], [5.277, 7.773, 5.577], [3.845, 8.242, 6.145], [9.301, 0.424, 6.544], [5.133, 8.351, 10.051], [4.896, 7.31, 8.856], [1.675, 0.043, 8.731], [8.517, 4.153, 8.233], [9.757, 8.275, 7.277], [2.667, 0.768, 7.694], [8.416, 9.985, 10.312], [7.024, 2.267, 10.978], [6.753, 0.336, 17.989], [6.628, 7.547, 6.431], [4.251, 5.969, 9.527], [2.714, 0.26, 11.72], [4.048, 2.26, 9.85], [7.331, 7.616, 12.177], [4.367, 3.67, 6.148], [4.626, 8.344, 11.597], [7.649, 0.772, 10.96], [9.842, 5.488, 11.539], [8.358, 4.974, 11.139], [9.936, 10.02, 10.934], [2.022, 5.938, 5.98], [6.277, 7.185, 7.998], [1.693, 1.097, 15.598], [3.202, 4.806, 6.014], [3.911, 0.792, 6.683], [8.727, 9.536, 7.195], [6.546, 2.591, 9.448], [3.847, 7.892, 7.749], [0.177, 9.372, 12.248], [3.892, 2.138, 5.725], [4.679, 3.568, 7.737], [0.535, 7.675, 8.083], [0.061, 2.708, 6.274], [8.038, 3.424, 11.534], [7.195, 4.681, 5.776], [7.486, 8.92, 6.363], [1.434, 8.998, 8.327], [0.747, 5.16, 5.263], [4.666, 4.472, 19.512], [3.81, 9.864, 5.902], [10.484, 7.093, 9.486], [5.884, 8.184, 12.577], [7.895, 8.576, 10.983], [3.116, 1.764, 12.178], [7.202, 4.192, 7.314], [10.064, 4.243, 5.925], [7.282, 6.064, 11.686], [3.418, 5.726, 10.918], [5.148, 2.332, 8.666], [7.341, 6.294, 5.714], [0.371, 0.977, 8.53], [4.173, 2.718, 11.403], [2.211, 0.174, 10.206], [2.702, 7.331, 5.391], [9.688, 4.899, 7.376], [8.979, 2.593, 8.35], [5.714, 4.137, 5.298], [1.814, 5.721, 10.741], [3.86, 4.303, 11.561], [8.258, 5.0, 9.541], [9.943, 1.676, 7.398], [3.707, 7.03, 11.847], [5.21, 1.019, 7.679], [3.969, 9.772, 11.806], [10.073, 0.912, 25.192], [3.07, 1.959, 21.225], [6.57, 9.699, 21.564], [1.324, 3.305, 23.176], [3.076, 4.722, 23.658], [1.324, 2.06, 24.764], [8.329, 7.304, 24.768], [1.395, 8.343, 21.016], [6.576, 4.723, 23.657], [6.475, 0.533, 20.056], [4.85, 9.729, 19.548], [8.396, 8.016, 21.105], [3.15, 7.159, 21.238], [3.028, 5.82, 19.645], [9.043, 3.878, 19.303], [8.335, 8.554, 23.185], [5.082, 4.171, 15.901], [1.325, 5.833, 23.377], [10.076, 9.968, 23.67], [1.327, 8.554, 23.184], [1.353, 3.242, 21.067], [2.422, 8.307, 16.217], [10.079, 8.6, 25.147], [3.075, 8.602, 25.14], [8.325, 2.057, 24.762], [3.073, 3.355, 25.133], [3.893, 9.972, 14.282], [8.405, 2.976, 21.108], [10.074, 3.353, 25.138], [4.824, 0.584, 23.374], [8.33, 6.309, 19.877], [8.063, 9.902, 16.082], [6.622, 4.433, 21.398], [1.251, 4.824, 19.824], [4.853, 8.316, 21.073], [1.238, 2.082, 17.232], [4.827, 5.837, 23.369], [1.336, 1.914, 19.38], [6.572, 3.354, 25.128], [10.302, 7.098, 20.995], [3.073, 9.97, 23.667], [6.424, 5.711, 19.831], [3.08, 6.16, 25.186], [8.31, 1.295, 19.882], [8.327, 0.58, 23.378], [10.218, 1.957, 21.354], [6.751, 4.788, 18.027], [10.551, 3.539, 16.731], [3.074, 0.914, 25.189], [8.115, 7.604, 13.604], [1.323, 0.582, 23.379], [4.822, 3.31, 23.174], [6.574, 9.971, 23.666], [10.53, 6.918, 15.172], [6.576, 6.16, 25.185], [5.043, 7.116, 19.286], [8.331, 3.305, 23.176], [8.327, 5.833, 23.374], [10.23, 0.606, 19.848], [4.759, 3.141, 21.075], [4.823, 2.06, 24.758], [4.828, 7.306, 24.764], [10.076, 6.158, 25.19], [10.076, 4.72, 23.662], [7.645, 2.519, 16.867], [1.327, 7.305, 24.769], [1.805, 7.468, 19.187], [6.578, 8.602, 25.138], [3.166, 9.725, 21.507], [4.826, 8.559, 23.182], [6.572, 0.914, 25.187], [3.116, 0.484, 19.824], [5.086, 3.072, 17.313], [3.106, 4.474, 21.522], [10.226, 6.025, 18.09], [9.902, 9.62, 21.369], [4.848, 1.422, 16.21], [7.779, 8.943, 19.338], [5.684, 2.366, 11.897], [2.711, 5.798, 17.585], [8.241, 0.891, 17.106], [0.549, 7.816, 11.928], [1.366, 9.908, 19.757], [6.539, 8.725, 17.714], [3.048, 3.024, 17.493], [2.812, 0.282, 17.765], [10.02, 5.548, 19.972], [9.876, 9.474, 13.665], [9.962, 4.472, 21.545], [1.499, 10.219, 12.611], [6.516, 7.164, 21.394], [8.712, 4.37, 17.253], [5.131, 8.922, 16.526], [8.424, 5.001, 15.594], [4.892, 1.823, 19.381], [6.48, 2.005, 21.414], [9.162, 8.291, 15.24], [9.91, 0.92, 17.793], [10.314, 8.6, 16.941], [3.334, 10.349, 15.915], [1.235, 7.063, 17.13]]}, "run_times": ["melt and quench of 2 cells with the learned potential PET-MAD, 64 runs (173 atoms): 2,999 to 6,741 s each on 4 vCPUs (AMD EPYC, Intel Xeon).", "r²SCAN relaxation, 126 runs (173 atoms): 633 to 6,068 s each on 16 vCPUs (AMD EPYC, Intel Xeon).", "HSE06 single point, 4 runs (173 atoms): 687 to 966 s each on 16 vCPUs (AMD EPYC, Intel Xeon)."]}